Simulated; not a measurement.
{"property": "hyperfine couplings of a paramagnetic defect, as ESR and ENDOR would see them", "host": "α-Al₂O₃", "formula": "Al2O3", "defect": "Hg on a site of Al", "symbol": "Hg_Al", "charge": 0, "spin_S": "1/2", "method": "Every coupling is calculated by DFT, and not measured, in the plane-wave PAW program VASP 6.6.1 (a patched build), with the tensors as in Szász, Hornos, Marsman and Gali (Phys. Rev. B 88, 075202). Each is under its method's name: the screened hybrid HSE06; DD-PBE0, an unscreened hybrid with a share of 1/ε∞ = 0.322 of exact exchange (with ε∞ from r²SCAN in our DFT code); the meta-GGA r²SCAN; or the GGA PBEsol. With less exact exchange a trapped carrier tends to spread further. The cell has 190 sites, on r²SCAN's lattice from our DFT code, with the Γ point alone, a cutoff of 400 eV and the PAW files Al_GW, Hg and O. The starting structure and the spin came from an earlier search over sites, shapes and spins, in r²SCAN and HSE06 in our DFT code. That state was first relaxed more tightly in HSE06 in that program. HSE06 relaxed it at that spin, aiming at forces under 0.05 eV/Å. Each method was then made self-consistent at that one structure and spin, from HSE06's orbitals. The contact term includes VASP's perturbative term for the core's polarisation at O, which VASP finds with a GGA's potential in every method. It leaves out the frozen core's polarisation at Al and Hg. The calculation is scalar-relativistic, with no spin–orbit coupling, and so has no g shift and no orbital term. It has no vibrations either. Nuclear spins, moments and abundances are from EasySpin's table, after Stone (IAEA INDC(NDS)-0658 and 0650).", "lab_check": "For nuclei other than transition-metal guests' own, the method passed its check against 73 measured couplings of 45 centres: HSE06's median error in a coupling's size was 7%, with 65 within 30%. DD-PBE0's was 7%, r²SCAN's 10% and PBEsol's 19%. HSE06's median error in 16 measured quadrupole couplings' sizes was 8%, and 58 of 71 centres had the point group of their source's model. Signs weren't checked, and many of the measured values were read from abstracts or from others' tables. Another 8 measured centres have no finished calculation.", "known_error": "In tests in HSE06 on a few centres, the largest coupling of the atom with the most spin changed by up to 7% in a cell twice as large (5 centres, in SiC, AlN, Si₃N₄ and HfO₂), by up to 3% with a higher cutoff and finer grids (9 centres), and by under 1% when relaxed further (10). In the first two of those tests, weaker couplings changed by up to 11% and 6%. All of those were at the Γ point. For five more centres in smaller cells of InGaZnO₄, In₂O₃ and ZnO, three of them at a mean-value point, the higher cutoff and finer grids changed none by over 4%. In narrower gaps the spin reaches further, and the errors are larger: for Se⁺ in Si, in PBEsol, 512 sites on a mesh changed the nearest Si's coupling by about 20%, and a weaker one by over a factor of two. Each PAW file was tested on a few small radicals or free ions, against all-electron X2C in PySCF in the same functional, with the coupling's operator by our own code. Each isotope below has VASP's error in a for the worst test with s-like spin, and for the worst with pure p or d spin, whose a comes from polarisation alone, where there was such a test. Those errors are percentages of the all-electron HSE06 value, and a positive one lies on the side away from zero. With p or d spin, much of r²SCAN's and PBEsol's difference from HSE06 in a is this error in the core's treatment, so b and the atoms' spins compare the functionals more fairly. The field gradients weren't tested in that way. Quadrupole couplings of B, Zn, Ga, Ge and In may be somewhat off. Searching 47 defects again, with three times the random moves, found a state that was over 0.1 eV lower at 5 of their 154 stable charges (3%), all in oxides.", "definitions": "Couplings are for H = S·A·I, with the state's whole spin S, and include the sign of the isotope's magnetic moment. The isotropic part a is the contact term. The axial part b is half of the dipolar principal value of largest size, so an axial tensor has a + 2b along its axis and a − b across it. At g = 2, 28.0 MHz splits a line by 1 mT. Vzz is the electric field gradient's principal value of largest size, and η is |Vxx − Vyy|/|Vzz|. In the methods other than HSE06, b and Vzz are from the principal values whose axes lie nearest to HSE06's. An atom's spin is the net spin, in electrons, of all the space that is nearer to it than to any other atom, so a vacancy's is shared among its neighbours. The parts by angular momentum are those within its PAW sphere, which misses much of a diffuse orbital and can take in some of a neighbour's. Places are in Å from the defect's middle. They and the axes are in the Cartesian frame of the primitive cell below. A small v is a vacancy.", "notes": ["The a of Hg is rough here, as it leaves out the core's polarisation. VASP's term for that is 34% of it in HSE06, 31% of it in DD-PBE0, 45% of it in r²SCAN and 79% of it in PBEsol.", "The quadrupole coupling of Al may be somewhat too small, through its PAW file.", "The energy changes little in HSE06 as the spin is shared otherwise among its atoms, so a real centre may share it otherwise, or show an average."], "structure_in_HSE06": {"in_words": "One Hg lies on a 6-fold site of Al, with 6 O at 2.05 to 2.33 Å.", "atoms_as_element_x_y_z_spin": ["Hg 0.00 0.00 0.00 0.24", "O 0.88 1.71 0.71 0.17", "O 1.08 -1.60 0.70 0.17", "O -1.98 -0.13 0.71 -0.01", "O -0.70 1.36 -1.61 0.18", "O -0.80 -1.32 -1.60 0.19", "O 1.60 -0.07 -1.69 -0.01"]}, "spin_on_all_atoms_by_element": {"HSE06": {"Al": -0.01, "Hg": 0.24, "O": 0.77}, "DD-PBE0": {"Al": -0.01, "Hg": 0.25, "O": 0.76}, "r²SCAN": {"Al": -0.01, "Hg": 0.23, "O": 0.77}, "PBEsol": {"Al": 0.0, "Hg": 0.23, "O": 0.77}}, "isotopes": {"¹⁹⁹Hg": {"I": "1/2", "γ/2π_MHz/T": 7.712, "natural_abundance_percent": 16.87, "tests_on_radicals": {"with s-like spin": {"all_electron_a_in_HSE06_MHz": 6331, "VASP's_error_percent": {"HSE06": 7, "r²SCAN": 8, "PBEsol": 13}}, "VASP's_error_in_b_in_HSE06_percent": 9}}, "¹⁷O": {"I": "5/2", "γ/2π_MHz/T": -5.774, "Q_barn": -0.0256, "natural_abundance_percent": 0.038, "tests_on_radicals": {"with s-like spin": {"all_electron_a_in_HSE06_MHz": -275, "VASP's_error_percent": {"HSE06": 3, "r²SCAN": 15, "PBEsol": 6}}, "with pure p spin": {"all_electron_a_in_HSE06_MHz": -58.8, "VASP's_error_percent": {"HSE06": 5, "r²SCAN": 69, "PBEsol": 19}}, "VASP's_error_in_b_in_HSE06_percent": 2}}, "²⁷Al": {"I": "5/2", "γ/2π_MHz/T": 11.103, "Q_barn": 0.1466, "natural_abundance_percent": 100.0, "tests_on_radicals": {"with s-like spin": {"all_electron_a_in_HSE06_MHz": 640, "VASP's_error_percent": {"HSE06": -1, "r²SCAN": -5, "PBEsol": 0}}, "with pure p spin": {"all_electron_a_in_HSE06_MHz": -118, "VASP's_error_percent": {"HSE06": 4, "r²SCAN": 11, "PBEsol": -4}}, "VASP's_error_in_b_in_HSE06_percent": 0}}}, "about_the_shells": "No symmetry was imposed on the runs. The approximate point group has those of the crystal's operations that keep the nearby atoms within 0.07 Å (0.2 Å in a flexible network, if its bonds match), and the main spins and their couplings within 15%, in HSE06 or on a mesh if one was run. Spins and tensors are averaged over it, since the supercell and its k-point often have less symmetry than the defect. Where they split like nuclei by more than that, the group found is too low. A shell is the nuclei of one element that lie about as far from the defect's middle and whose principal values match within about 5% of the largest, by symmetry or by chance. Its values are their mean, and its place, neighbours and axis are those of one of them. Only the defect's own atoms, those with the most spin and the most strongly coupled are given, and none that lies nearly as close to the defect's image in the next cell. The values are for one frozen structure, whose spin can be gathered on fewer atoms than ESR finds. A real centre that hops or tunnels between like distortions shows their average, and one on another of the host's sites may differ.", "approximate_point_group": "C1", "shells": [{"nucleus": "¹⁹⁹Hg", "count": 1, "role": "the defect's own and the one with the most spin in HSE06", "place_Å": "0.00 0.00 0.00", "neighbours": "6 O at 2.05 to 2.33 Å", "spin_on_each_atom": {"HSE06": 0.245, "DD-PBE0": 0.252, "r²SCAN": 0.235, "PBEsol": 0.23}, "spin_in_its_sphere_in_HSE06": {"s": -0.023, "p": -0.015, "d": 0.265}, "isotropic_a_MHz": {"HSE06": -1562, "DD-PBE0": -1796, "r²SCAN": -1089, "PBEsol": -576}, "axial_b_MHz": {"HSE06": -149, "DD-PBE0": -152, "r²SCAN": -143, "PBEsol": -141}, "principal_values_in_HSE06_MHz": [-1860, -1437, -1389], "axis_of_b_in_HSE06": "0.76 0.04 -0.65"}, {"nucleus": "¹⁷O", "count": 2, "place_Å": "-0.80 -1.32 -1.60", "from_the_nearest_atom_with_the_most_spin_Å": 2.22, "neighbours": "3 Al at 1.85 to 2.00 Å and 1 Hg at 2.22 Å", "spin_on_each_atom": {"HSE06": 0.184, "DD-PBE0": 0.186, "r²SCAN": 0.176, "PBEsol": 0.171}, "spin_in_its_sphere_in_HSE06": {"s": 0.006, "p": 0.164}, "isotropic_a_MHz": {"HSE06": -40.4, "DD-PBE0": -44.2, "r²SCAN": -45.1, "PBEsol": -29.0}, "core's_part_of_a_in_HSE06_MHz": 26.8, "axial_b_MHz": {"HSE06": -32.0, "DD-PBE0": -32.8, "r²SCAN": -30.2, "PBEsol": -28.1}, "principal_values_in_HSE06_MHz": [-104, -8.4, -8.26], "axis_of_b_in_HSE06": "0.47 0.42 0.78", "quadrupole_coupling_eQVzz/h_MHz": {"HSE06": -3.09, "DD-PBE0": -3.17, "r²SCAN": -2.81, "PBEsol": -2.73}, "η_in_HSE06": 0.92}, {"nucleus": "¹⁷O", "count": 2, "place_Å": "0.88 1.71 0.71", "from_the_nearest_atom_with_the_most_spin_Å": 2.05, "neighbours": "3 Al at 1.82 to 1.96 Å and 1 Hg at 2.05 Å", "spin_on_each_atom": {"HSE06": 0.169, "DD-PBE0": 0.172, "r²SCAN": 0.165, "PBEsol": 0.154}, "spin_in_its_sphere_in_HSE06": {"s": 0.005, "p": 0.153}, "isotropic_a_MHz": {"HSE06": -31.3, "DD-PBE0": -34.8, "r²SCAN": -37.4, "PBEsol": -20.8}, "core's_part_of_a_in_HSE06_MHz": 25.4, "axial_b_MHz": {"HSE06": -30.6, "DD-PBE0": -31.5, "r²SCAN": -29.3, "PBEsol": -26.3}, "principal_values_in_HSE06_MHz": [-92.4, -0.76, -0.68], "axis_of_b_in_HSE06": "0.40 0.91 0.13", "quadrupole_coupling_eQVzz/h_MHz": {"HSE06": -4.61, "DD-PBE0": -4.69, "r²SCAN": -4.38, "PBEsol": -4.24}, "η_in_HSE06": 0.61}, {"nucleus": "¹⁷O", "count": 1, "place_Å": "-1.98 -0.13 0.71", "from_the_nearest_atom_with_the_most_spin_Å": 2.11, "neighbours": "3 Al at 1.79 to 1.92 Å and 1 Hg at 2.11 Å", "spin_on_each_atom": {"HSE06": -0.013, "DD-PBE0": -0.014, "r²SCAN": -0.01, "PBEsol": -0.006}, "spin_in_its_sphere_in_HSE06": {"s": -0.001, "p": -0.01}, "isotropic_a_MHz": {"HSE06": 8.87, "DD-PBE0": 10.3, "r²SCAN": 7.5, "PBEsol": 3.95}, "core's_part_of_a_in_HSE06_MHz": -1.72, "axial_b_MHz": {"HSE06": 1.72, "DD-PBE0": 1.92, "r²SCAN": 1.52, "PBEsol": 0.86}, "principal_values_in_HSE06_MHz": [12.3, 7.43, 6.87], "axis_of_b_in_HSE06": "0.97 0.05 -0.24", "quadrupole_coupling_eQVzz/h_MHz": {"HSE06": 2.14, "DD-PBE0": 2.14, "r²SCAN": 2.07, "PBEsol": 2.07}, "η_in_HSE06": 0.41}, {"nucleus": "¹⁷O", "count": 1, "place_Å": "0.75 4.07 0.64", "from_the_nearest_atom_with_the_most_spin_Å": 4.19, "neighbours": "4 Al at 1.83 to 2.01 Å", "spin_on_each_atom": {"HSE06": 0.018, "DD-PBE0": 0.016, "r²SCAN": 0.021, "PBEsol": 0.023}, "spin_in_its_sphere_in_HSE06": {"s": 0.001, "p": 0.015}, "isotropic_a_MHz": {"HSE06": -5.57, "DD-PBE0": -5.67, "r²SCAN": -6.89, "PBEsol": -5.19}, "core's_part_of_a_in_HSE06_MHz": 2.52, "axial_b_MHz": {"HSE06": -3.19, "DD-PBE0": -2.96, "r²SCAN": -3.76, "PBEsol": -3.82}, "principal_values_in_HSE06_MHz": [-11.9, -2.44, -2.33], "axis_of_b_in_HSE06": "-0.09 0.98 -0.18", "quadrupole_coupling_eQVzz/h_MHz": {"HSE06": 2.16, "DD-PBE0": 2.17, "r²SCAN": 2.04, "PBEsol": 2.01}, "η_in_HSE06": 0.81}, {"nucleus": "¹⁷O", "count": 1, "place_Å": "3.18 -2.67 0.64", "from_the_nearest_atom_with_the_most_spin_Å": 4.2, "neighbours": "4 Al at 1.83 to 2.01 Å", "spin_on_each_atom": {"HSE06": 0.016, "DD-PBE0": 0.015, "r²SCAN": 0.02, "PBEsol": 0.021}, "spin_in_its_sphere_in_HSE06": {"s": 0.001, "p": 0.014}, "isotropic_a_MHz": {"HSE06": -5.1, "DD-PBE0": -5.16, "r²SCAN": -6.38, "PBEsol": -4.76}, "core's_part_of_a_in_HSE06_MHz": 2.3, "axial_b_MHz": {"HSE06": -2.94, "DD-PBE0": -2.72, "r²SCAN": -3.54, "PBEsol": -3.6}, "principal_values_in_HSE06_MHz": [-11.0, -2.18, -2.14], "axis_of_b_in_HSE06": "0.89 -0.42 -0.17", "quadrupole_coupling_eQVzz/h_MHz": {"HSE06": 2.09, "DD-PBE0": 2.09, "r²SCAN": 1.97, "PBEsol": 1.94}, "η_in_HSE06": 0.86}, {"nucleus": "¹⁷O", "count": 1, "place_Å": "1.60 -0.07 -1.69", "from_the_nearest_atom_with_the_most_spin_Å": 2.33, "neighbours": "3 Al at 1.81 to 1.93 Å and 1 Hg at 2.33 Å", "spin_on_each_atom": {"HSE06": -0.011, "DD-PBE0": -0.012, "r²SCAN": -0.009, "PBEsol": -0.006}, "spin_in_its_sphere_in_HSE06": {"s": -0.001, "p": -0.008}, "isotropic_a_MHz": {"HSE06": 8.41, "DD-PBE0": 9.66, "r²SCAN": 7.26, "PBEsol": 4.11}, "core's_part_of_a_in_HSE06_MHz": -1.3, "axial_b_MHz": {"HSE06": 1.2, "DD-PBE0": 1.34, "r²SCAN": 1.05, "PBEsol": 0.59}, "principal_values_in_HSE06_MHz": [10.8, 7.23, 7.18], "axis_of_b_in_HSE06": "-0.61 0.10 0.78", "quadrupole_coupling_eQVzz/h_MHz": {"HSE06": 2.75, "DD-PBE0": 2.78, "r²SCAN": 2.59, "PBEsol": 2.47}, "η_in_HSE06": 0.7}, {"nucleus": "²⁷Al", "count": 1, "place_Å": "0.03 2.81 -0.68", "from_the_nearest_atom_with_the_most_spin_Å": 2.89, "neighbours": "6 O at 1.83 to 1.98 Å", "spin_on_each_atom": {"HSE06": -0.004, "DD-PBE0": -0.004, "r²SCAN": -0.003, "PBEsol": -0.002}, "spin_in_its_sphere_in_HSE06": {"s": -0.001, "p": -0.002, "d": -0.001}, "isotropic_a_MHz": {"HSE06": -8.71, "DD-PBE0": -9.09, "r²SCAN": -8.66, "PBEsol": -7.75}, "axial_b_MHz": {"HSE06": -0.38, "DD-PBE0": -0.37, "r²SCAN": -0.36, "PBEsol": -0.42}, "principal_values_in_HSE06_MHz": [-9.47, -8.47, -8.18], "axis_of_b_in_HSE06": "0.84 -0.13 -0.52", "quadrupole_coupling_eQVzz/h_MHz": {"HSE06": -2.22, "DD-PBE0": -2.25, "r²SCAN": -2.11, "PBEsol": -2.12}, "η_in_HSE06": 0.59}], "agreement_between_methods": {"about": "Each is against HSE06. The overlap is 1 − Σ|s − s′|/Σ(|s| + |s′|) over all atoms, and is 1 where their spins are the same. The counts and the mean are over the shells above that have a principal value of 5 MHz or more in HSE06, and the mean is of the changes' sizes, in the principal value whose axis lies nearest to that of HSE06's largest.", "DD-PBE0": {"overlap_of_the_atoms'_spins": 0.98, "shells_with_the_same_sign_of_a": "8 of 8", "same_strongest_shell": true, "mean_change_in_the_largest_principal_value_percent": 8}, "r²SCAN": {"overlap_of_the_atoms'_spins": 0.97, "shells_with_the_same_sign_of_a": "8 of 8", "same_strongest_shell": true, "mean_change_in_the_largest_principal_value_percent": 13}, "PBEsol": {"overlap_of_the_atoms'_spins": 0.93, "shells_with_the_same_sign_of_a": "8 of 8", "same_strongest_shell": true, "mean_change_in_the_largest_principal_value_percent": 28}}, "host_crystal": {"space_group": "R-3c", "primitive_cell_Å": ["-4.7596 0.0000 0.0000", "2.3798 -4.1219 0.0000", "-2.3798 1.3740 4.3321"], "supercell_matrix": [[-2, -3, -1], [0, 2, -1], [3, 0, -1]], "nearest_image_Å": 12.7}, "run_times": ["a rough start in PBEsol or PBEsol+U, an HSE06 relaxation, and the couplings in HSE06 and then in the three other methods, in VASP (190 atoms): 2,973 s on 16 vCPUs (Intel Xeon)."]}